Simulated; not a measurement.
{"formula": "HoRh", "space_group": "Pm-3m", "property": "relaxed structure and ground state", "method": {"name": "vdW-DF2", "program": "VASP 6.6.1", "in_general": "The crystal is relaxed with density functional theory in VASP, a plane-wave PAW code, using vdW-DF2, a nonlocal van der Waals functional, with spin. DFT starts from a learned potential's guess (PET-MAD or PET-OMat) where that lies near the starting structure, and from the starting structure too where the guess goes far. A few collinear magnetic orders are tried wherever a moment survives, and the relaxation keeps the starting symmetry unless such an order lowers it. All this is at 0 K, for perfectly ordered crystals, without zero-point energy, spin–orbit coupling or a Hubbard U. VASP gives the energies, forces and stresses, and our own optimiser moves the atoms and the cell, with the stress corrected for the finite cutoff.", "caveats": ["Holding 4f in the core can leave false steps in formation energy against La and Lu, which keep it in the valence. We haven't measured them in vdW-DF2. A frozen 4f shell overstates the lanthanides' contraction. In our r²SCAN tests against measured cells, insulators' volumes were typically 2% too large with Pr or Nd and 1 to 2% too small with Dy to Tm, against 0.5% too large with Y, La or Lu.", "Our PAW files hold the 4f electrons of Ho in the core, as those of a trivalent ion, so its 4f moments and levels are left out unless a method treats that shell by name."]}, "notes": ["Ho is calculated as trivalent, with its 4f electrons held in the core, so their moment and levels are left out.", "Holding 4f in the core can leave false steps in formation energy against La and Lu, which keep it in the valence. We haven't measured them in vdW-DF2. A frozen 4f shell overstates the lanthanides' contraction. In our r²SCAN tests against measured cells, insulators' volumes were typically 2% too large with Pr or Nd and 1 to 2% too small with Dy to Tm, against 0.5% too large with Y, La or Lu."], "structure": {"cell": {"a": 3.493}, "sites": [["Ho", "1a", 0, 0, 0], ["Rh", "1b", 0.5, 0.5, 0.5]], "relaxed_in": "vdW-DF2", "starting_structure": "a measured one from the Crystallography Open Database", "before_relaxation": {"space_group": "Pm-3m", "cell": {"a": 3.377}, "sites": [["Ho", "1a", 0, 0, 0], ["Rh", "1b", 0.5, 0.5, 0.5]]}}, "values": {"volume_Å3_per_atom": 21.3, "density_g_per_cm3": 10.44, "formation_energy_eV_per_atom": -1.01, "band_gap_eV": 0.0, "magnetic_order_without_4f_moments": "none"}, "measured": ["Measured at an unlisted temperature: a = 3.377 Å (Chamard-Bois et al., Solid State Communications 10, 685, 1972; COD 1523385). The relaxed volume is 10.7% larger."], "notes_on_the_results": {"notes": ["Relaxed HoRh: space group Pm-3m, 2 atoms in the primitive cell, 21.30 Å³ per atom, 10.44 g/cm³", "Neighbours: Ho has 8 Rh at 3.02 Å and 6 Ho at 3.49 Å. Rh has 8 Ho at 3.02 Å and 6 Rh at 3.49 Å.", "Formation energy: −1.010 eV per atom, from hcp Ho (space group P6_3/mmc) and fcc Rh (space group Fm-3m).", "Magnetism: no moments. No lower state came from starting with parallel spins. The first, coarse run had moments, which died in the relaxation. Ho's 4f moment is left out, since its 4f electrons are held in the core.", "Band gap (vdW-DF2): none, so it is a metal. The density of states at the Fermi level, averaged over about 0.1 eV, is 0.54 per eV per atom."]}, "run_times": {"this_calculation": ["VASP, vdW-DF2 single point, 3 runs (2 atoms, light settings): from 15 s (11×11×11 k-mesh) to 22 s (11×11×11 k-mesh, spin-polarised) on 16 vCPUs (Intel Xeon), summing to 55 s.", "The learned potential PET-OMat, finite-difference Hessian to precondition DFT's relaxation, 3 runs (2 atoms): 5 to 9 s each on 4 vCPUs (AMD EPYC), summing to 21 s.", "VASP, vdW-DF2 relaxation, 3 runs (2 atoms, 3 steps): from 64 s (1,024 k-points, spin-polarised) to 1.8 min (2,916 k-points) on 16 vCPUs, summing to 4.1 min.", "VASP, vdW-DF2 single point with band energies (2 atoms, 11×11×11 k-mesh, bands at 118 k-points): 19 s on 16 vCPUs (Intel Xeon).", "Together these used 86 vCPU-minutes."]}}